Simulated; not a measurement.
{"formula": "KNp2Se6", "space_group": "Immm", "property": "optical response and colour of a metal", "method": {"name": "r²SCAN+rVV10", "program": "dft", "known_error": "In our tests on 21 metals, its reflectance near 633 nm missed the measured one by 4 percentage points in the median, but by 19 to 28 in copper, TiN and AuAl₂, and in an earlier test by 38 in VN."}, "notes": ["The spectrum is that of independent particles, without local fields or spin–orbit coupling. The free electrons' damping isn't calculated, but taken as 0.1 eV. The transitions between bands are smeared by 0.1 eV, and their lifetimes, which would smooth peaks and dips, are left out.", "A reflectance is a flat surface's at normal incidence, and the colour is that of its mirror reflection in daylight. They and ε are means over polarisations. The film is free-standing and has that mean ε, and the sunlight is AM1.5G. The sphere is far smaller than the wavelength, and a value for a range is a mean over photon energy.", "These are the figures of the magnetic order that is given, and can change much with that order. The plasma energy and colour can be far off if the moments are false. Correlation, which makes the electrons of a narrow f band heavier, is left out, so the real plasma energies are probably lower. Its magnetic order, with its orbitals, has less symmetry than the structure, and so adds to any difference between polarisations. Domains, or warmth, would average that part out. r²SCAN+rVV10 misplaces the f levels of Np, so the transitions from or to them are unreliable.", "The lowest plasmon is taken as the first energy at which ε₁ rises through zero with an ε₂ under 2, or under 5 if that zero is sharp. The strongest peak of energy loss can lie far higher. Over 8 eV ε₁ often grazes zero, so the plasmon can be many eV wide, and another zero could have counted. Its energy hasn't been tested against measurement.", "The remaining notes are on the crystal's structure and ground state.", "A partly filled 5f shell has several states in r²SCAN, and a calculation can end in one that is up to 0.1 eV per atom above the lowest, with another gap and another ranking of the magnetic orders.", "The ground state's moments on neptunium are the spins alone, without the orbital moments that spin–orbit coupling brings. The real moments on neptunium, and their order, may be quite different, or they may vanish.", "r²SCAN puts the filled 5f levels of neptunium too high and the empty ones too low, which can close a gap, and then makes its magnetic order unreliable.", "r²SCAN+rVV10 can give a metal moments that are too large, or that the real one lacks, and can choose the wrong order."], "caution": "The crystal's structure or ground state is in some doubt; see the notes after the results.", "structure": {"cell": {"a": 4.155, "b": 5.699, "c": 21.172}, "sites": [["K", "2a", 0, 0, 0], ["Np", "4j", 0.5, 0, 0.3162], ["Se", "4i", 0, 0, 0.2205], ["Se", "8l", 0, 0.2081, 0.4]], "relaxed_in": "r²SCAN+rVV10", "starting_structure": "a measured one from the Crystallography Open Database"}, "values": {"unscreened_plasma_energy_of_free_electrons_eV": 0.89, "polarisation_of_plasmon_and_onset": "along a", "lowest_plasmon_eV": 16.2, "interband_onset_eV": null, "reflectance_percent": {"450 nm": 25, "550 nm": 23, "633 nm": 21, "650 nm": 21}, "permittivity_at_633_nm": {"ε1": 6.9, "ε2": 2.1}, "interband_ε2": {"0.5 eV": 6.0, "0.75 eV": 4.8, "1 eV": 1.9, "1.25 eV": 2.4, "1.5 eV": 2.1, "2 eV": 1.9, "3 eV": 3.7, "5 eV": 6.1}, "colour_CIELAB": {"L*": 55, "a*": -1, "b*": -3, "C*": 3}, "sunlight_absorbed_by_an_opaque_piece_percent": 77, "daylight_through_a_10_nm_film_percent": 71, "width_of_hyperbolic_range_eV": null, "absorption_of_a_small_sphere_in_water_um2_per_um3": {"400 to 700 nm": 4.7, "700 to 1350 nm": 2.9}, "mean_interband_ε2_from_800_to_2500_nm": 3.2}, "ground_state": {"method": "r²SCAN+rVV10", "program": "dft", "energy_above_hull_meV_per_atom": 0, "magnetic_order": "ferromagnetic", "kind_of_order_is_decided_in_this_method": false}, "notes_on_the_results": {"notes": ["The free electrons' plasma energy is 0.89 eV (1.4 along a, 0.5 along b and 0.1 along c). The plasmon is given for light polarised along a, where the crystal conducts best. That polarisation's ε₁ first rises through zero at 0.64 eV, but with an ε₂ of 3.6 that is too damped to count as a plasmon. With such a loss a zero counts only if its width is under a fifth of its energy, and this one's width is 0.30 eV, which depends on the assumed damping. The lowest zero that is sharp, or has little loss, is the plasmon at 16.20 eV.", "Up to 8 eV, the mean ε₂ of the transitions between bands has local peaks of 8.3 at 4.4 eV and 7.3 at 7.1 eV. For light polarised along a, the ε₂ of the transitions between bands is already over 1 at 0.3 eV, the lowest energy that is looked at, so no onset is given. A clear window, in which it stays under 1 just above the plasmon, is looked for only where the plasmon lies under 5 eV.", "At 633 nm, depending on the polarisation, it reflects 19% along a, 27% along b and 17% along c, a contrast of 9 points by the unrounded values.", "Between 0.5 and 5 eV, a small sphere of it in water absorbs with its most prominent peak at 0.58 eV, where its cross-section for each volume is 5.6 μm² per μm³ and ε is −1.7 + 4.4i for the polarisation that absorbs most. By 5 eV that cross-section has risen further, to 35. The sphere's plasmon needs ε₁ near −3.5 and a small ε₂.", "From 6.97 eV to 7.77 eV, ε₁ is negative for one polarisation and positive for another, and that is the widest of several such stretches. But to count as hyperbolic it has to be larger in size than ε₂ in both, and no such range is 0.05 eV wide. Within that stretch it comes nearest at 7.30 eV, where ε is 1.6 + 7.1i along a, −1.8 + 7.3i along b and 1.8 + 7.4i along c.", "The order of its spins splits polarisations that the structure makes alike, so its contrast between polarisations and any hyperbolic range may owe something to that order, and aren't given as values.", "The remaining notes are on the crystal's structure and ground state.", "The magnetic order is undecided, since an order that lay near or below parallel spins in rougher runs has no final run on this structure.", "A distortion to a lower symmetry shifts atoms by up to 0.03 Å, which is averaged out in the structure that is given."]}, "run_times": {"this_property": ["r²SCAN+rVV10 single point with independent-particle optics (9 atoms, 405 k-points, 93 empty bands, spin-polarised): 94 min on 16 vCPUs (AMD EPYC)."]}}